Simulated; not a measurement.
{"formula": "Pd5AuGe", "space_group": "P4/mmm", "property": "optical response and colour of a metal", "method": {"name": "r²SCAN", "program": "dft", "known_error": "In our tests on 21 metals, its reflectance near 633 nm missed the measured one by 4 percentage points in the median, but by 19 to 28 in copper, TiN and AuAl₂, and in an earlier test by 38 in VN."}, "notes": ["The spectrum is that of independent particles, without local fields or spin–orbit coupling. The free electrons' damping isn't calculated, but taken as 0.1 eV. The transitions between bands are smeared by 0.1 eV, and their lifetimes, which would smooth peaks and dips, are left out.", "A reflectance is a flat surface's at normal incidence, and the colour is that of its mirror reflection in daylight. They and ε are means over polarisations. The film is free-standing and has that mean ε, and the sunlight is AM1.5G. The sphere is far smaller than the wavelength, and a value for a range is a mean over photon energy.", "The lowest plasmon is taken as the first energy at which ε₁ rises through zero with an ε₂ under 2, or under 5 if that zero is sharp."], "values": {"unscreened_plasma_energy_of_free_electrons_eV": 5.53, "least_unscreened_plasma_energy_over_polarisations_eV": 4.83, "polarisation_of_plasmon_and_onset": "across c", "lowest_plasmon_eV": null, "interband_onset_eV": null, "reflectance_percent": {"450 nm": 51, "550 nm": 55, "633 nm": 61, "650 nm": 62}, "permittivity_at_633_nm": {"ε1": -7.4, "ε2": 17}, "interband_ε2": {"0.5 eV": 45, "0.75 eV": 37, "1 eV": 29, "1.25 eV": 28, "1.5 eV": 24, "2 eV": 16, "3 eV": 12, "5 eV": 5.5}, "plasmonic_quality_−ε1/ε2_at_633_nm": 0.45, "colour_CIELAB": {"L*": 79, "a*": 3, "b*": 5, "C*": 6}, "sunlight_absorbed_by_an_opaque_piece_percent": 36, "daylight_through_a_10_nm_film_percent": 30, "width_of_hyperbolic_range_eV": 0.0, "absorption_of_a_small_sphere_in_water_um2_per_um3": {"400 to 700 nm": 19, "700 to 1350 nm": 5.1}, "mean_interband_ε2_from_800_to_2500_nm": 31}, "structure": {"cell": {"a": 3.985, "c": 6.999}, "sites": [["Pd", "1a", 0, 0, 0], ["Pd", "4i", 0, 0.5, 0.2897], ["Au", "1c", 0.5, 0.5, 0], ["Ge", "1b", 0, 0, 0.5]], "relaxed_in": "r²SCAN", "starting_structure": "a calculated one from the Alexandria database"}, "ground_state": {"method": "r²SCAN", "program": "dft", "energy_above_hull_meV_per_atom": 9, "magnetic_order": "none"}, "notes_on_the_results": {"notes": ["The free electrons' plasma energy is 5.53 eV (5.8 across c and 4.8 along c). The plasmon is given for light polarised across c, where the crystal conducts best. That polarisation's ε₁ first rises through zero at 6.52 eV, but with an ε₂ of 3.2 that is too damped to count as a plasmon. With such a loss a zero counts only if its width is under a fifth of its energy, and this one's width is 5.11 eV. That polarisation has no plasmon up to 24 eV.", "For light polarised across c, the ε₂ of the transitions between bands is already over 1 at 0.3 eV, the lowest energy that is looked at, so no onset is given.", "At 633 nm, depending on the polarisation, it reflects 63% across c and 58% along c, a contrast of 5 points.", "The absorption of a small sphere of it in water has no strong, clear peak between 0.5 and 5 eV, but rises to 87 μm² per μm³ by 5 eV. The sphere's plasmon needs ε₁ near −3.5 and a small ε₂.", "From 5.93 eV to 6.51 eV, ε₁ is negative for one polarisation and positive for another. But to count as hyperbolic it has to be larger in size than ε₂ in both, and no such range is 0.05 eV wide. Within that stretch it comes nearest at 6.23 eV, where ε is −0.49 + 3.3i across c and 0.57 + 4.0i along c."]}, "run_times": {"this_property": ["r²SCAN single point with independent-particle optics (7 atoms, 512 k-points, 122 bands, k·p interpolation between the k-points): 98 s on 4 vCPUs (AMD EPYC)."]}}